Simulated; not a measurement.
{"formula": "LaPtSbO6", "space_group": "P312", "property": "Seebeck coefficient against doping and temperature", "of": {"carriers": "holes"}, "method": {"name": "Boltzmann equation at a constant relaxation time, on r²SCAN's bands with spin–orbit coupling", "program": "The DFT code and BoltzTraP2 26.3.1", "known_error": "In our only tests with gaps over 1 eV in r²SCAN, on three oxides and TiCoSb, whose gaps reach 2.2 eV, it fell short of all 14 measured coefficients, typically by a third."}, "notes": ["BoltzTraP2 interpolated the bands from 69 k-points that symmetry leaves distinct, and misses further points near the edges by about 1 meV.", "Each mass is that of one parabolic band with as many holes and the same conductivity or Seebeck coefficient.", "The values without an axis are for grains of all orientations side by side.", "While one sign of carrier conducts, the coefficient depends on how the relaxation time changes with energy, and not on its length. The second set of values has scattering in proportion to the density of states, which in doped crystals missed measurements by more, nearly always falling short, and sometimes had the wrong sign.", "Doping only moves the Fermi level in the static crystal's bands, which is crude at 10²¹ per cm³. Phonon drag and polarons are left out, and whether the crystal can be so doped or so heated isn't calculated.", "The remaining notes are on the crystal's structure and ground state.", "In our tests on compounds of Rh, Ir, Pd, Pt or Au with oxygen or a halogen, the gap in r²SCAN was typically 30 to 50% narrower than HSE06's, which may itself be too wide."], "caution": "Some of these results are doubtful; see the notes after them.", "structure": {"cell": {"a": 5.274, "c": 5.214}, "sites": [["La", "1a", 0, 0, 0], ["Pt", "1d", "1/3", "2/3", 0.5], ["Sb", "1f", "2/3", "1/3", 0.5], ["O", "6l", 0.3657, 0.0026, 0.2899]], "relaxed_in": "r²SCAN", "starting_structure": "a calculated one, made by putting other elements into a structure from the Materials Project or the Crystallography Open Database and relaxing it with the learned potential PET-OMat"}, "values": {"net_doping_per_cm3": [1e+18, 1e+19, 1e+20, 1e+21], "seebeck_coefficient_microvolt_per_K": {"300 K": [782, 584, 386, 197], "600 K": [837, 638, 440, 241], "900 K": [853, 655, 456, 255]}, "seebeck_coefficient_with_scattering_by_density_of_states_microvolt_per_K": {"300 K": [720, 522, 325, 149], "600 K": [844, 645, 448, 259], "900 K": [887, 688, 490, 294]}, "seebeck_coefficient_by_axis_microvolt_per_K": {"a": {"300 K": [803, 604, 407, 215], "600 K": [848, 649, 451, 251], "900 K": [859, 660, 462, 260]}, "c": {"300 K": [729, 530, 332, 137], "600 K": [788, 589, 391, 192], "900 K": [820, 621, 423, 224]}}, "conductivity_over_relaxation_time_1e18_per_ohm_m_s": {"300 K": [0.0033, 0.033, 0.32, 3.0], "600 K": [0.0024, 0.024, 0.24, 2.3], "900 K": [0.002, 0.02, 0.2, 1.9]}, "conductivity_over_relaxation_time_by_axis_1e18_per_ohm_m_s": {"a": {"300 K": [0.0035, 0.035, 0.35, 3.5], "600 K": [0.003, 0.03, 0.3, 2.9], "900 K": [0.0025, 0.025, 0.25, 2.5]}, "c": {"300 K": [0.0027, 0.027, 0.27, 2.1], "600 K": [0.0013, 0.013, 0.13, 1.1], "900 K": [0.00087, 0.0087, 0.087, 0.79]}}, "fermi_level_below_the_valence_band_top_eV": {"300 K": [-0.17, -0.11, -0.05, 0.01], "600 K": [-0.4, -0.29, -0.17, -0.04], "900 K": [-0.65, -0.47, -0.29, -0.1]}, "conductivity_mass_in_electron_masses": {"300 K": [8.7, 8.7, 8.7, 9.3], "600 K": [12, 12, 12, 12], "900 K": [14, 14, 14, 15]}, "seebeck_mass_in_electron_masses": {"300 K": [9.4, 9.4, 9.4, 9.4], "600 K": [7.1, 7.1, 7.1, 6.8], "900 K": [5.4, 5.4, 5.4, 5.1]}, "highest_power_factor_over_relaxation_time_1e10_W_per_m_K2_s": {"300 K": 12, "600 K": 13, "900 K": 12}, "doping_at_that_power_factor_per_cm3": {"300 K": 1e+21, "600 K": 1e+21, "900 K": 1e+21}, "seebeck_coefficient_at_that_power_factor_microvolt_per_K": {"300 K": 197, "600 K": 241, "900 K": 255}, "gap_of_these_bands_eV": 2.69}, "ground_state": {"method": "r²SCAN", "program": "dft", "energy_above_hull_meV_per_atom": 0, "magnetic_order": "none"}, "notes_on_the_results": {"notes": ["The holes are so heavy that they may hop rather than move in bands, which the calculation assumes.", "The bands have a gap of 2.69 eV, against a gap of 2.82 eV without spin–orbit coupling. r²SCAN puts empty f bands too low and filled ones too high, so these results would be unreliable if the narrow f bands of La lay near a band edge, which this calculation doesn't tell.", "Within 0.3 eV of their top, the valence bands have maxima at a point near k = (0.67, −0.33, 0.49) (2 valleys, in one spin–orbit branch), at L (3 valleys, in one spin–orbit branch, 0.04 eV lower) and at M (3 valleys, in one spin–orbit branch, 0.04 eV lower). Here k is in the reciprocal axes of the conventional cell. Valleys with a barrier of under 15 meV between them count as one. Where the coupling parts the spins, a valley that is named for a point may lie beside it.", "The highest power factor is sought among the dopings of 10¹⁷ to 10²¹ per cm³ that give the coefficient the carriers' own sign, and leave the Fermi level within 0.5 eV of the gap. At 300, 600 and 900 K it is still rising at one of those limits."]}, "run_times": {"this_property": ["r²SCAN+SOC single point with band energies, 2 runs (9 atoms, 81 k-points): 12 s (bands at 44 k-points) and 19 s (bands at 61 k-points) on 16 vCPUs (Intel Xeon).", "BoltzTraP2, band interpolation and Boltzmann transport (9 atoms, 12 bands, 69 irreducible k-points): 6 s on 4 vCPUs (AMD EPYC).", "BoltzTraP2, band interpolation and search for valleys (9 atoms, 12 bands, 69 irreducible k-points): 3 s on 4 vCPUs (AMD EPYC).", "Together these used 8.9 vCPU-minutes."]}}